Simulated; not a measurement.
{"formula": "Ca4Pt3Au", "space_group": "Pmm2", "property": "optical response and colour of a metal", "method": {"name": "r²SCAN", "program": "dft", "known_error": "In our tests on 21 metals, its reflectance near 633 nm missed the measured one by 4 percentage points in the median, but by 19 to 28 in copper, TiN and AuAl₂, and in an earlier test by 38 in VN."}, "notes": ["The spectrum is that of independent particles, without local fields or spin–orbit coupling. The free electrons' damping isn't calculated, but taken as 0.1 eV. The transitions between bands are smeared by 0.1 eV, and their lifetimes, which would smooth peaks and dips, are left out.", "A reflectance is a flat surface's at normal incidence, and the colour is that of its mirror reflection in daylight. They and ε are means over polarisations. The film is free-standing and has that mean ε, and the sunlight is AM1.5G. The sphere is far smaller than the wavelength, and a value for a range is a mean over photon energy.", "The lowest plasmon is taken as the first energy at which ε₁ rises through zero with an ε₂ under 2, or under 5 if that zero is sharp. The strongest peak of energy loss can lie far higher. Over 8 eV ε₁ often grazes zero, so the plasmon can be many eV wide, and another zero could have counted. Its energy hasn't been tested against measurement."], "values": {"unscreened_plasma_energy_of_free_electrons_eV": 3.75, "least_unscreened_plasma_energy_over_polarisations_eV": 2.7, "polarisation_of_plasmon_and_onset": "along b", "lowest_plasmon_eV": 9.2, "interband_onset_eV": null, "reflectance_percent": {"450 nm": 48, "550 nm": 47, "633 nm": 48, "650 nm": 47}, "permittivity_at_633_nm": {"ε1": 4.2, "ε2": 17}, "interband_ε2": {"0.5 eV": 6.8, "0.75 eV": 5.5, "1 eV": 14, "1.25 eV": 18, "1.5 eV": 16, "2 eV": 17, "3 eV": 11, "5 eV": 5.3}, "colour_CIELAB": {"L*": 75, "a*": 1, "b*": -1, "C*": 1}, "sunlight_absorbed_by_an_opaque_piece_percent": 51, "daylight_through_a_10_nm_film_percent": 27, "width_of_hyperbolic_range_eV": 0.04, "absorption_of_a_small_sphere_in_water_um2_per_um3": {"400 to 700 nm": 16, "700 to 1350 nm": 6.1}, "mean_interband_ε2_from_800_to_2500_nm": 12}, "structure": {"cell": {"a": 3.945, "b": 4.398, "c": 10.749}, "sites": [["Ca", "1a", 0, 0, 0], ["Ca", "1b", 0, 0.5, 0.2944], ["Ca", "1c", 0.5, 0, 0.5062], ["Ca", "1d", 0.5, 0.5, 0.7771], ["Pt", "1a", 0, 0, 0.7246], ["Pt", "1b", 0, 0.5, 0.5668], ["Pt", "1c", 0.5, 0, 0.2232], ["Au", "1d", 0.5, 0.5, 0.0656]], "relaxed_in": "r²SCAN", "starting_structure": "a guess, made by putting other elements into a known structure and scaling its cell"}, "ground_state": {"method": "r²SCAN", "program": "dft", "energy_above_hull_meV_per_atom": 10, "magnetic_order": "none"}, "notes_on_the_results": {"notes": ["The free electrons' plasma energy is 3.75 eV (3.8 along a, 4.5 along b and 2.7 along c). The plasmon is given for light polarised along b, where the crystal conducts best. That polarisation's ε₁ first rises through zero at 0.83 eV, but with an ε₂ of 14 that is too damped to count as a plasmon. The lowest zero that is sharp, or has little loss, is the plasmon at 9.20 eV.", "Up to 8 eV, the mean ε₂ of the transitions between bands has a local peak of 18 at 1.3 eV. For light polarised along b, the ε₂ of the transitions between bands is already over 1 at 0.3 eV, the lowest energy that is looked at, so no onset is given. A clear window, in which it stays under 1 just above the plasmon, is looked for only where the plasmon lies under 5 eV.", "At 633 nm, by axis, ε is 7.8 + 12i along a, −1.8 + 22i along b and 6.5 + 18i along c. Depending on the polarisation, it reflects 39% along a, 56% along b and 48% along c, a contrast of 17 points.", "The absorption of a small sphere of it in water has no strong, clear peak between 0.5 and 5 eV, but rises to 84 μm² per μm³ by 5 eV. The sphere's plasmon needs ε₁ near −3.5 and a small ε₂.", "From 2.47 eV to 3.79 eV, ε₁ is negative for one polarisation and positive for another, and that is the widest of several such stretches. But to count as hyperbolic it has to be larger in size than ε₂ in both, and no such range is 0.05 eV wide. Within that stretch it comes nearest at 2.53 eV, where ε is 1.6 + 14i along a, −2.6 + 21i along b and 1.0 + 13i along c."]}, "run_times": {"this_property": ["r²SCAN single point with independent-particle optics (8 atoms, 336 k-points, 168-point k-mesh for the optics, 146 bands, k·p interpolation between the k-points): 3.9 min on 4 vCPUs (Intel Xeon)."]}}